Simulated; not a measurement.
{"material": "amorphous Ge₂₂In₁₄Te₆₄", "family": "selector and phase-change alloys", "design": {"base": "Te", "second": "Ge", "second_percent": 22, "third": "In", "third_percent": 14, "fourth": null, "fourth_percent": 0}, "nominal_atomic_percent": {"Ge": 22.0, "In": 14.0, "Te": 64.0}, "method": "One cell of this glass, which learned potentials quenched from the melt and DFT then relaxed. One cell's values scatter about the glass's. The melts were cooled under a load, which was chosen to bring six trial glasses near their measured densities. So fast a quench leaves more disorder than a real glass has, and the composition may really crystallise or unmix. VASP then calculated the cells in r²SCAN+rVV10 at one k-point, without spin. A cell counts as relaxed if no force is over 0.15 eV/Å. A learned potential proposes how the ions follow a strain or a field, and directions in which it slides are pinned. That can leave one cell's modulus a fifth too high. The moduli are Voigt's averages, an upper bound. Neighbours are counted within 0.4 Å of the sum of their covalent radii but not across four-membered rings, and their means are over the atoms. The mean bond length averages each kind of bond's median. The formation energy is from the elements' crystals and molecules, whose runs had their own cutoff and k-meshes, with no correction. The electrons' responses are plain r²SCAN's. The spectrum is of independent electrons on a finer mesh, with the empty bands raised by HSE06's shift. Tauc's line is fitted where α is 100,000 to 400,000 per cm. The index is at 1550 nm, from that spectrum alone. The index leaves out the defects' absorption, below the Tauc gap or under 0.25 eV in r²SCAN. A nearly gapless cell's index can be a fifth from the others'.", "check_against_measurements": {"summary": "Against measurements on chalcogenide films and glasses, this method's mean error, and its root-mean-square error in a change, were: density 3% low and 4% (32 cases, and 1 with no value); Young's modulus 14% low and 20% (32 cases); index 7% high and 11% (18 cases); dielectric constant κ 4% high and 24% (8 cases, and 2 with no value); Tauc gap 22% low and 29% (27 cases). Over amorphous materials of all sorts, they were 1% high and 2% for 50 bond lengths, and 1% high and 13% for 53 coordination numbers. Between like materials the Tauc gap did no better than predicting no change. There were too few cases to judge dielectric constant κ. No formation energy or thermal conductivity was compared.", "properties": {"density": {"bar": "met", "least_change_taken_as_resolved": "10%"}, "Young's modulus": {"bar": "missed, with an error in a change of 20%, against a bar of 13% and 44% for predicting no change", "least_change_taken_as_resolved": "22%"}, "refractive index": {"bar": "missed, with an error in a change of 11%, against a bar of 3.5% and 22% for predicting no change", "least_change_taken_as_resolved": "13%"}, "mean bond length": {"bar": "missed, with an error in a change of 2.7% among films, against a bar of 2% and 22% for predicting no change", "least_change_taken_as_resolved": "4%"}, "mean coordination number": {"bar": "missed, with an error in a change of 13% (15% among films), against a bar of 10% and 69% for predicting no change", "least_change_taken_as_resolved": "17%"}}, "failed": {"Tauc gap, between like materials": "an error in a change of 29%, against a bar of 9% and 24% for predicting no change"}}, "atoms_in_the_cell": {"Ge": 22, "In": 14, "Te": 64}, "density_g_per_cm3": 5.614, "youngs_modulus_gpa": 25.925, "mean_coordination": 3.02, "mean_bond_length_angstrom": 2.764, "formation_energy_ev_per_atom": -0.08, "bulk_modulus_gpa": 20.76, "shear_modulus_gpa": 10.034, "failures": [], "structure_from_the_learned_potential": {"cubic_cell_side_angstrom": 14.921, "positions_angstrom": {"Ge": [[4.928, 7.792, 2.709], [3.661, 0.796, 1.157], [2.147, 4.185, 10.087], [14.232, 2.364, 10.023], [11.286, 4.693, 10.73], [2.259, 1.827, 4.584], [6.652, 2.779, 11.316], [5.352, 6.522, 10.127], [10.392, 2.368, 10.72], [9.329, 4.345, 7.544], [10.941, 8.27, 1.475], [4.649, 10.162, 5.723], [6.54, 10.723, 2.89], [6.283, 3.155, 4.975], [5.566, 3.638, 2.612], [2.734, 8.398, 6.428], [1.736, 5.894, 3.729], [13.042, 10.908, 14.618], [10.554, 11.422, 9.24], [8.924, 10.93, 13.973], [13.699, 6.695, 5.271], [1.995, 12.713, 14.9]], "In": [[2.603, 12.68, 7.492], [10.977, 8.938, 5.726], [14.049, 14.0, 2.272], [11.38, 1.354, 3.249], [10.788, 3.204, 14.64], [14.25, 11.443, 11.171], [5.642, 14.592, 5.192], [4.826, 5.767, 14.245], [4.985, 10.498, 13.886], [10.058, 12.501, 5.058], [7.22, 13.491, 11.661], [7.615, 9.183, 10.724], [11.474, 5.12, 3.803], [14.307, 10.46, 6.834]], "Te": [[12.248, 0.672, 10.105], [5.411, 0.466, 10.748], [7.324, 5.26, 6.104], [0.768, 8.459, 4.505], [12.498, 12.73, 12.929], [9.604, 7.178, 14.391], [5.389, 12.522, 7.107], [11.448, 14.358, 1.201], [9.721, 7.364, 3.678], [6.65, 5.787, 1.693], [6.803, 6.738, 12.321], [13.006, 12.337, 8.679], [13.736, 4.822, 2.149], [14.016, 2.348, 3.55], [9.693, 6.215, 9.359], [2.461, 9.371, 14.074], [4.303, 2.197, 6.375], [12.37, 10.972, 4.43], [7.801, 12.963, 3.292], [9.647, 3.383, 2.295], [6.519, 1.952, 0.783], [9.118, 10.632, 7.135], [1.182, 2.117, 11.937], [1.157, 12.113, 5.135], [14.107, 8.7, 10.923], [0.078, 11.371, 1.45], [0.796, 1.764, 7.948], [7.142, 9.438, 0.592], [3.935, 10.822, 3.219], [11.569, 3.832, 6.298], [1.77, 6.427, 8.141], [4.813, 2.958, 13.714], [9.126, 1.727, 12.883], [7.958, 1.205, 5.006], [1.449, 14.374, 9.374], [13.04, 1.625, 14.458], [11.095, 0.107, 5.779], [14.855, 3.746, 13.836], [10.721, 10.916, 1.173], [10.39, 9.491, 10.977], [9.309, 13.64, 9.748], [4.15, 6.351, 4.871], [1.918, 12.002, 12.318], [13.446, 7.966, 1.838], [4.784, 13.059, 0.108], [13.697, 4.889, 9.787], [5.659, 11.109, 11.203], [7.825, 13.394, 14.411], [3.358, 14.44, 3.543], [0.557, 4.827, 6.088], [6.957, 9.082, 4.87], [14.057, 14.175, 5.12], [2.963, 3.346, 2.364], [11.679, 5.571, 13.258], [1.796, 10.214, 8.533], [6.596, 7.973, 8.373], [12.909, 7.978, 7.541], [1.005, 0.222, 0.42], [2.338, 5.835, 12.276], [3.162, 7.871, 10.606], [4.837, 4.063, 9.463], [2.843, 7.081, 0.918], [8.566, 2.187, 8.845], [13.699, 8.52, 13.732]]}}, "structure_relaxed_by_dft": {"cubic_cell_side_angstrom": 14.983, "positions_angstrom": {"Ge": [[5.008, 7.883, 2.758], [3.68, 0.801, 1.286], [2.4, 4.006, 9.868], [14.218, 2.335, 10.046], [11.287, 4.729, 10.833], [2.086, 1.857, 4.593], [6.708, 3.011, 11.266], [5.329, 6.717, 10.145], [10.346, 2.411, 10.824], [9.363, 4.434, 7.592], [11.091, 8.181, 1.384], [4.617, 10.373, 5.725], [6.608, 10.885, 2.855], [6.231, 3.292, 5.096], [5.507, 3.643, 2.701], [2.9, 8.333, 6.605], [1.811, 5.913, 3.795], [13.223, 10.89, 14.611], [10.619, 11.475, 9.117], [9.089, 10.743, 13.913], [13.808, 6.678, 5.308], [1.845, 13.006, 14.683]], "In": [[2.611, 12.739, 7.782], [11.104, 8.936, 5.621], [14.092, 13.92, 2.355], [11.371, 1.255, 3.27], [10.721, 3.137, 14.77], [14.366, 11.419, 11.108], [5.373, 14.97, 5.617], [4.884, 5.766, 14.326], [5.074, 10.699, 14.035], [10.182, 12.498, 4.934], [7.458, 13.581, 11.552], [7.624, 9.3, 10.88], [11.527, 5.108, 3.841], [14.463, 10.394, 6.831]], "Te": [[12.171, 0.689, 10.176], [5.664, 0.568, 10.695], [7.397, 5.414, 6.113], [0.861, 8.491, 4.712], [12.796, 12.821, 12.985], [9.671, 7.022, 14.431], [5.394, 12.709, 7.277], [11.48, 14.248, 1.284], [9.774, 7.385, 3.616], [6.641, 5.77, 1.712], [6.824, 6.772, 12.345], [13.117, 12.322, 8.654], [13.789, 4.829, 2.158], [14.006, 2.292, 3.452], [9.663, 6.273, 9.484], [2.589, 9.404, 14.117], [4.058, 2.531, 6.443], [12.562, 10.984, 4.415], [7.945, 13.062, 3.22], [9.645, 3.34, 2.397], [6.429, 1.846, 0.888], [9.212, 10.597, 7.006], [1.027, 1.988, 11.994], [1.263, 12.24, 5.327], [14.305, 8.641, 11.05], [0.268, 11.406, 1.365], [0.519, 1.537, 7.891], [7.157, 9.472, 0.608], [4.0, 10.955, 3.15], [11.589, 3.838, 6.363], [1.698, 6.314, 8.28], [4.854, 2.942, 13.835], [8.935, 1.893, 12.962], [7.803, 1.25, 5.198], [1.451, 14.505, 9.637], [12.919, 1.482, 14.581], [11.111, 0.035, 5.802], [14.643, 3.636, 13.757], [10.89, 10.834, 1.073], [10.366, 9.857, 11.191], [9.256, 13.665, 9.358], [4.224, 6.339, 4.902], [1.963, 12.099, 12.168], [13.561, 7.969, 1.923], [4.486, 13.357, 14.887], [13.674, 4.874, 9.827], [5.681, 11.26, 11.299], [8.412, 13.294, 14.142], [3.363, 14.557, 3.674], [0.599, 4.751, 6.09], [6.943, 9.249, 4.847], [14.068, 14.101, 5.226], [2.868, 3.407, 2.412], [11.809, 5.441, 13.42], [1.851, 10.2, 8.715], [6.653, 8.205, 8.46], [12.901, 7.964, 7.564], [0.939, 0.341, 0.584], [2.453, 5.498, 12.194], [2.97, 7.813, 10.727], [5.048, 4.295, 9.213], [2.881, 7.165, 0.864], [8.495, 2.308, 8.933], [13.824, 8.432, 13.832]]}}, "run_times": ["melt and quench on a learned NEP in LAMMPS, and an anneal on PET-MAD-S 1.6, 6 runs (100 atoms): 1,011 to 1,235 s each on 4 vCPUs (AMD EPYC).", "r²SCAN+rVV10 relaxation in VASP, 6 runs (100 atoms): 503 to 1,126 s each on 16 vCPUs (AMD EPYC).", "r²SCAN response to a field in VASP, with no result: 118 s on 16 vCPUs (AMD EPYC).", "r²SCAN+rVV10 elastic constants in VASP, 6 runs (100 atoms): 908 to 2,248 s each on 16 vCPUs (AMD EPYC, Intel Xeon).", "HSE06 levels in VASP, 4 runs (100 atoms): 185 to 364 s each on 16 vCPUs (AMD EPYC).", "r²SCAN optical spectrum in VASP, 4 runs (100 atoms): 579 to 743 s each on 16 vCPUs (AMD EPYC, Intel Xeon).", "r²SCAN response to a field in VASP, 3 runs (100 atoms): 2,655 to 4,815 s each on 16 vCPUs (AMD EPYC).", "r²SCAN+rVV10 force constants in VASP, 3 runs (100 atoms): 787 to 1,090 s each on 16 vCPUs (AMD EPYC)."]}